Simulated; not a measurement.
{"material": "HfRh on GaAs(001)", "family": "metallic compounds on III–V and II–VI semiconductors", "design": {"semiconductor": "GaAs", "face": "(001)", "contact": "HfRh"}, "name": "HfRh on GaAs(001)", "semiconductor": "GaAs", "semiconductor_face": "(001)", "contact": "HfRh", "contact_structure": "relaxed from COD 1522742", "contact_space_group": "Pm-3m", "spin": "none, so any magnetic order is left out", "terminating_element": null, "segregated_element": null, "method": "Periodic cells of alternating semiconductor and contact, each with two interfaces and its own orientation of the contact, which takes the strain. The learned potential PET-MAD chose each cell's endings and arrangement. Our DFT code then relaxed all but the semiconductor's middle in r²SCAN (PAW, 480 eV). A barrier joins r²SCAN's Fermi level to the bulk's HSE06 band edges through the electrostatic potential in that middle, with spin–orbit coupling in the valence edge. It and the interface energy are means of the cell's two interfaces. The interface energy is against the bulk semiconductor and the strained contact, whose strain energy is the learned potential's, at the chemical potentials given, which are in the middle of any range that is left free, and against the pure element for any added atoms. That with no reservoir has each cell at the potentials that favour it least, of those that the two crystals allow. A relaxation has settled once its forces are under 0.12 eV/Å and the next step promises under 0.03 eV, or once they are under 0.35 eV/Å and two steps have gained under 0.03 eV.", "check_against_measurements": {"summary": "This method failed its comparison with measurements on such contacts. Against 47 published barriers of cleanly laid contacts on III–V crystals, nearly all pure metals and two on an antimony-covered face, it was 0.30 eV off (root mean square), and 0.19 eV too low on average. The difference between two contacts on one crystal was 0.22 eV off, which is worse than the 0.17 eV of predicting none, though the difference between two semiconductors under one metal did beat that. These compounds, the ordered alloys and interface energies are unchecked. So these values are this method's, and aren't known to be a real contact's.", "properties": {}}, "notes": ["arsenic's chemical potential is against its layers as r²SCAN relaxed them, which lie much further apart than in grey arsenic", "every interface is clean and at 0 K; the search lets the outer 3 to 4 Å of each crystal mix, which for a reactive metal can take up most or all of the contact, as that may be only 11 Å thick", "the search is short and can miss the lowest arrangement, and the barriers have no image lowering or band bending", "the k-mesh is shifted to leave out the zone's centre, so states at a band's very edge aren't sampled; a negative barrier means that the Fermi level lies in the band, and its size is rough", "VASP supplied the band edges' small steps from the k-mesh to the true extrema, and the spin–orbit shift"], "caution": "Some of these results are doubtful; see the notes after them.", "electron_barrier_eV": 0.45, "hole_barrier_eV": 0.77, "hse06_band_gap_eV": 1.23, "interface_energy_J_per_m2": 0.59, "interface_energy_with_no_reservoir_J_per_m2": 0.98, "values_are": "means over the cells", "cells_without_a_result": 0, "barrier_standard_error_eV": 0.08, "barrier_standard_error_is": "from these cells' scatter", "chemical_potentials_against_the_elements_eV": {"Ga": -0.45, "As": -0.45, "Hf": -0.87, "Rh": -0.87}, "cells": [{"contact_face": "(110)", "contact_strains_percent": [6.7, 0.6], "area_angstrom2": 96.5, "formula": "As55Ga48Hf37Rh35", "electron_barrier_eV": 0.39, "hole_barrier_eV": 0.83, "interface_energy_J_per_m2": 0.39, "rough_electron_barriers_at_the_semiconductors_upper_and_lower_faces_from_the_field_in_its_middle_eV": [0.46, 0.33], "k_mesh": [6, 2, 1], "largest_force_eV_per_angstrom": 0.051, "relaxation_settled": true, "thickest_mixed_layer_angstrom": 0.8, "contact_atoms": 72, "contact_atoms_over_3.6_angstrom_from_the_semiconductors": 45, "structure_from_the_learned_potential": {"lattice_angstrom": [[4.01, 4.01, 0.0], [-12.029, 12.029, 0.0], [-6.366, 4.311, 37.702]], "species": ["Hf", "Rh", "Hf", "Hf", "Hf", "Rh", "Rh", "Hf", "Rh", "Hf", "Rh", "Rh", "Rh", "Hf", "Rh", "Rh", "Rh", "Rh", "Rh", "Hf", "Hf", "Hf", "Hf", "Hf", "As", "As", "As", "As", "As", "As", "Hf", "Ga", "Ga", "Ga", "Ga", "Ga", "Ga", "As", "As", "As", "As", "As", "As", "Ga", "Ga", "Ga", "Ga", "Ga", "Ga", "As", "As", "As", "As", "As", "As", "Ga", "Ga", "Ga", "Ga", "Ga", "Ga", "As", "As", "As", "As", "As", "As", "Ga", "Ga", "Ga", "Ga", "Ga", "Ga", "As", "As", "As", "As", "As", "As", "Ga", "Ga", "Ga", "Ga", "Ga", "Ga", "As", "As", "As", "As", "As", "As", "Ga", "Ga", "Ga", "Ga", "Ga", "Ga", "As", "As", "As", "As", "As", "As", "Ga", "Ga", "Ga", "Ga", "Ga", "Ga", "As", "As", "As", "As", "As", "As", "Ga", "Ga", "Ga", "Ga", "Ga", "Ga", "As", "As", "As", "As", "As", "As", "Hf", "Hf", "Hf", "Hf", "Rh", "Hf", "Hf", "Rh", "Rh", "Rh", "Rh", "As", "Rh", "Rh", "Rh", "Rh", "Rh", "Hf", "Hf", "Hf", "Rh", "Hf", "Hf", "Hf", "Rh", "Rh", "Rh", "Rh", "Rh", "Rh", "Hf", "Hf", "Hf", "Hf", "Hf", "Hf", "Rh", "Rh", "Rh", "Rh", "Rh", "Rh", "Hf", "Hf", "Hf", "Hf", "Hf", "Hf"], "cartesian_positions_angstrom": [[-8.113, 13.715, -15.704], [-7.049, 11.334, -15.84], [1.175, 6.645, -15.503], [0.55, 2.093, -15.643], [-5.472, 7.669, -15.38], [2.503, 4.176, -15.617], [-10.069, 11.679, -15.7], [-2.218, 7.172, -15.256], [-3.374, 9.689, -15.425], [-8.53, 8.988, -15.818], [-0.852, 4.666, -15.421], [-4.136, 5.175, -15.433], [-6.207, 13.281, -13.886], [-5.534, 10.361, -13.9], [-9.736, 13.998, -13.685], [-1.042, 2.364, -13.591], [-0.263, 7.121, -13.44], [-7.25, 7.944, -13.422], [-3.994, 8.016, -13.164], [-7.719, 15.813, -13.278], [-1.733, 9.482, -13.082], [0.91, 4.253, -13.218], [-2.367, 4.866, -13.027], [-8.544, 11.455, -13.302], [-7.344, 9.753, -11.654], [-0.105, 5.856, -11.332], [-3.95, 10.115, -11.519], [-8.253, 13.652, -11.492], [-0.013, 1.763, -11.357], [-3.914, 6.341, -11.312], [-5.728, 12.432, -11.472], [-10.296, 11.356, -10.903], [-2.017, 1.998, -9.944], [-5.969, 6.034, -9.944], [-1.99, 6.046, -9.795], [1.975, 2.122, -9.833], [-5.81, 9.912, -9.76], [-5.966, 12.143, -8.714], [-2.034, 3.988, -8.501], [-1.983, 8.072, -8.474], [-10.079, 12.062, -8.547], [1.976, 4.085, -8.454], [-5.977, 7.939, -8.427], [-7.97, 12.008, -7.229], [-0.03, 3.993, -7.061], [-4.066, 12.047, -7.125], [3.999, 3.988, -7.074], [-3.999, 4.005, -7.051], [-3.973, 8.015, -7.027], [-8.014, 10.043, -5.719], [-8.018, 13.986, -5.715], [-3.997, 6.006, -5.652], [-4.017, 10.047, -5.683], [-0.001, 1.987, -5.667], [-0.009, 6.003, -5.664], [-6.015, 6.015, -4.253], [-6.015, 10.024, -4.253], [-2.005, 2.005, -4.253], [-2.005, 6.015, -4.253], [-10.024, 10.024, -4.253], [-10.024, 14.034, -4.253], [-6.015, 8.019, -2.835], [-6.015, 12.029, -2.835], [-2.005, 4.01, -2.835], [-2.005, 8.019, -2.835], [-10.024, 12.029, -2.835], [2.005, 4.01, -2.835], [-4.01, 4.01, -1.418], [-4.01, 8.019, -1.418], [0.0, 0.0, -1.418], [0.0, 4.01, -1.418], [-8.019, 8.019, -1.418], [-8.019, 12.029, -1.418], [-4.01, 6.015, 0.0], [-4.01, 10.024, 0.0], [0.0, 2.005, 0.0], [0.0, 6.015, 0.0], [-8.019, 10.024, 0.0], [-8.019, 14.034, 0.0], [-2.005, 2.005, 1.418], [-2.005, 6.015, 1.418], [-10.024, 10.024, 1.418], [2.005, 2.005, 1.418], [-6.015, 6.015, 1.418], [-6.015, 10.024, 1.418], [-2.005, 4.01, 2.835], [-2.005, 8.019, 2.835], [-10.024, 12.029, 2.835], [2.005, 4.01, 2.835], [-6.015, 8.019, 2.835], [-6.015, 12.029, 2.835], [0.0, 0.0, 4.253], [0.0, 4.01, 4.253], [-8.019, 8.019, 4.253], [-8.019, 12.029, 4.253], [-4.01, 4.01, 4.253], [-4.01, 8.019, 4.253], [0.008, 2.006, 5.696], [0.025, 5.998, 5.672], [-8.052, 10.028, 5.679], [-8.045, 14.039, 5.694], [-3.98, 6.016, 5.661], [-4.02, 10.029, 5.663], [-5.998, 6.009, 7.036], [-6.038, 10.021, 7.055], [-1.971, 5.986, 7.088], [2.015, 6.009, 7.113], [-6.05, 14.048, 7.104], [-10.034, 14.073, 7.141], [-1.928, 8.023, 8.429], [-5.991, 8.018, 8.457], [-2.028, 3.983, 8.543], [-6.055, 12.015, 8.515], [1.983, 4.041, 8.614], [-10.061, 12.043, 8.565], [-3.925, 7.967, 9.774], [-3.998, 11.956, 9.831], [-0.074, 4.128, 9.991], [-4.027, 4.077, 9.982], [-8.049, 11.995, 9.949], [-0.013, 0.099, 10.023], [-3.852, 6.144, 11.337], [-3.748, 9.918, 11.229], [-0.232, 6.097, 11.486], [-8.154, 9.866, 11.378], [0.088, 2.167, 11.574], [-8.048, 14.024, 11.519], [-5.862, 6.499, 13.053], [-8.363, 11.864, 13.12], [-2.162, 5.904, 13.508], [-11.877, 12.097, 13.248], [-6.07, 13.668, 13.148], [0.879, 4.632, 13.36], [-5.177, 11.092, 13.144], [2.086, 2.236, 13.348], [-4.137, 8.519, 13.475], [-7.218, 8.995, 13.506], [-1.218, 2.396, 13.703], [-0.262, 8.3, 13.819], [-9.974, 11.925, 15.261], [-6.807, 11.548, 15.374], [-0.636, 4.648, 15.592], [-3.591, 10.852, 15.487], [2.402, 4.228, 15.654], [-8.118, 13.972, 15.512], [-3.018, 2.966, 15.808], [-2.336, 8.35, 15.447], [-4.362, 6.394, 15.491], [-8.842, 9.427, 15.505], [-5.598, 8.864, 15.528], [0.48, 2.228, 15.639], [-6.588, 13.504, 17.858], [-7.301, 9.009, 17.836], [2.173, 1.975, 17.813], [-0.621, 8.212, 17.623], [-1.058, 2.346, 17.866], [-3.839, 8.531, 17.711], [-8.575, 11.57, 17.726], [-5.262, 11.062, 17.739], [0.159, 0.002, 17.851], [-2.298, 5.888, 17.326], [0.736, 4.616, 18.051], [-5.867, 6.567, 17.718], [-6.976, 11.187, 20.011], [-3.588, 10.733, 19.916], [-10.174, 11.754, 20.067], [-0.9, 5.864, 19.729], [2.666, 4.062, 20.022], [-4.053, 6.246, 19.794], [-8.904, 9.261, 20.039], [-5.531, 8.739, 19.944], [-8.218, 13.696, 20.073], [-2.72, 3.596, 19.529], [0.361, 2.371, 20.286], [-2.112, 8.22, 19.825]]}, "structure_relaxed_in_r2scan": {"lattice_angstrom": [[4.01, 4.01, 0.0], [-12.029, 12.029, 0.0], [-6.344, 4.396, 37.673]], "species": ["Hf", "Rh", "Hf", "Hf", "Hf", "Rh", "Rh", "Hf", "Rh", "Hf", "Rh", "Rh", "Rh", "Hf", "Rh", "Rh", "Rh", "Rh", "Rh", "Hf", "Hf", "Hf", "Hf", "Hf", "As", "As", "As", "As", "As", "As", "Hf", "Ga", "Ga", "Ga", "Ga", "Ga", "Ga", "As", "As", "As", "As", "As", "As", "Ga", "Ga", "Ga", "Ga", "Ga", "Ga", "As", "As", "As", "As", "As", "As", "Ga", "Ga", "Ga", "Ga", "Ga", "Ga", "As", "As", "As", "As", "As", "As", "Ga", "Ga", "Ga", "Ga", "Ga", "Ga", "As", "As", "As", "As", "As", "As", "Ga", "Ga", "Ga", "Ga", "Ga", "Ga", "As", "As", "As", "As", "As", "As", "Ga", "Ga", "Ga", "Ga", "Ga", "Ga", "As", "As", "As", "As", "As", "As", "Ga", "Ga", "Ga", "Ga", "Ga", "Ga", "As", "As", "As", "As", "As", "As", "Ga", "Ga", "Ga", "Ga", "Ga", "Ga", "As", "As", "As", "As", "As", "As", "Hf", "Hf", "Hf", "Hf", "Rh", "Hf", "Hf", "Rh", "Rh", "Rh", "Rh", "As", "Rh", "Rh", "Rh", "Rh", "Rh", "Hf", "Hf", "Hf", "Rh", "Hf", "Hf", "Hf", "Rh", "Rh", "Rh", "Rh", "Rh", "Rh", "Hf", "Hf", "Hf", "Hf", "Hf", "Hf", "Rh", "Rh", "Rh", "Rh", "Rh", "Rh", "Hf", "Hf", "Hf", "Hf", "Hf", "Hf"], "cartesian_positions_angstrom": [[-8.169, 13.679, -15.653], [-7.064, 11.316, -15.799], [1.134, 6.598, -15.431], [0.496, 2.015, -15.589], [-5.43, 7.654, -15.379], [2.505, 4.133, -15.562], [-10.118, 11.677, -15.661], [-2.241, 7.135, -15.247], [-3.39, 9.665, -15.47], [-8.466, 8.96, -15.83], [-0.862, 4.604, -15.414], [-4.173, 5.142, -15.481], [-6.158, 13.228, -13.911], [-5.474, 10.366, -13.873], [-9.771, 13.992, -13.61], [-1.019, 2.371, -13.516], [-0.333, 7.178, -13.422], [-7.202, 7.913, -13.461], [-3.865, 7.971, -13.169], [-7.7, 15.663, -13.178], [-1.725, 9.512, -13.109], [0.915, 4.207, -13.172], [-2.376, 4.809, -12.992], [-8.53, 11.382, -13.31], [-7.26, 9.716, -11.681], [-0.08, 5.875, -11.333], [-3.942, 10.157, -11.471], [-8.37, 13.539, -11.459], [0.014, 1.685, -11.338], [-3.907, 6.34, -11.294], [-5.739, 12.616, -11.512], [-10.14, 11.429, -10.855], [-1.993, 1.999, -9.941], [-5.961, 6.085, -9.94], [-1.975, 6.048, -9.808], [1.949, 2.124, -9.758], [-5.772, 9.924, -9.755], [-5.985, 12.152, -8.708], [-2.022, 4.0, -8.497], [-1.98, 8.086, -8.493], [-10.072, 12.071, -8.468], [1.975, 4.109, -8.414], [-5.98, 7.963, -8.396], [-7.961, 12.021, -7.202], [-0.037, 4.002, -7.047], [-4.077, 12.054, -7.129], [3.995, 3.983, -7.04], [-4.005, 4.018, -7.066], [-3.962, 8.021, -7.031], [-8.017, 10.045, -5.703], [-8.018, 13.986, -5.682], [-3.994, 6.01, -5.648], [-4.015, 10.053, -5.673], [-0.004, 1.994, -5.652], [-0.012, 6.02, -5.659], [-6.015, 6.015, -4.253], [-6.015, 10.024, -4.253], [-2.005, 2.005, -4.253], [-2.005, 6.015, -4.253], [-10.024, 10.024, -4.253], [-10.024, 14.034, -4.253], [-6.015, 8.019, -2.835], [-6.015, 12.029, -2.835], [-2.005, 4.01, -2.835], [-2.005, 8.019, -2.835], [-10.024, 12.029, -2.835], [2.005, 4.01, -2.835], [-4.01, 4.01, -1.418], [-4.01, 8.019, -1.418], [0.0, 0.0, -1.418], [0.0, 4.01, -1.418], [-8.019, 8.019, -1.418], [-8.019, 12.029, -1.418], [-4.01, 6.015, 0.0], [-4.01, 10.024, 0.0], [0.0, 2.005, 0.0], [0.0, 6.015, 0.0], [-8.019, 10.024, 0.0], [-8.019, 14.034, 0.0], [-2.005, 2.005, 1.418], [-2.005, 6.015, 1.418], [-10.024, 10.024, 1.418], [2.005, 2.005, 1.418], [-6.015, 6.015, 1.418], [-6.015, 10.024, 1.418], [-2.005, 4.01, 2.835], [-2.005, 8.019, 2.835], [-10.024, 12.029, 2.835], [2.005, 4.01, 2.835], [-6.015, 8.019, 2.835], [-6.015, 12.029, 2.835], [0.0, 0.0, 4.253], [0.0, 4.01, 4.253], [-8.019, 8.019, 4.253], [-8.019, 12.029, 4.253], [-4.01, 4.01, 4.253], [-4.01, 8.019, 4.253], [0.017, 2.002, 5.685], [0.021, 5.996, 5.66], [-8.057, 10.028, 5.672], [-8.04, 14.035, 5.689], [-3.986, 6.017, 5.648], [-4.02, 10.029, 5.654], [-6.002, 6.013, 7.029], [-6.041, 10.022, 7.05], [-1.98, 5.979, 7.072], [2.019, 5.989, 7.092], [-6.048, 14.047, 7.115], [-10.028, 14.051, 7.146], [-1.928, 8.019, 8.397], [-5.989, 8.02, 8.436], [-2.043, 3.968, 8.495], [-6.044, 12.009, 8.507], [1.99, 4.03, 8.589], [-10.054, 12.031, 8.578], [-3.921, 7.96, 9.76], [-3.986, 11.962, 9.83], [-0.085, 4.094, 9.938], [-4.031, 4.054, 9.965], [-8.023, 11.999, 9.968], [-0.02, 0.092, 10.04], [-3.882, 6.106, 11.288], [-3.773, 9.912, 11.207], [-0.241, 6.061, 11.39], [-8.186, 9.864, 11.385], [0.042, 2.192, 11.548], [-8.084, 14.001, 11.519], [-5.881, 6.526, 13.017], [-8.453, 11.848, 13.163], [-2.149, 5.815, 13.455], [-11.912, 12.113, 13.24], [-6.11, 13.587, 13.128], [0.932, 4.743, 13.328], [-5.25, 11.051, 13.132], [2.089, 2.287, 13.378], [-4.12, 8.521, 13.468], [-7.285, 8.924, 13.482], [-1.167, 2.519, 13.684], [-0.289, 8.316, 13.794], [-10.182, 11.875, 15.348], [-6.879, 11.508, 15.424], [-0.602, 4.747, 15.594], [-3.58, 10.84, 15.486], [2.486, 4.308, 15.645], [-8.205, 13.949, 15.494], [-2.964, 3.037, 15.785], [-2.331, 8.391, 15.441], [-4.242, 6.401, 15.495], [-8.873, 9.414, 15.476], [-5.601, 8.821, 15.479], [0.493, 2.365, 15.618], [-6.494, 13.67, 17.758], [-7.253, 9.01, 17.782], [2.211, 2.0, 17.782], [-0.606, 8.271, 17.623], [-1.037, 2.426, 17.866], [-3.86, 8.595, 17.693], [-8.518, 11.607, 17.718], [-5.231, 11.085, 17.698], [0.186, 0.09, 17.802], [-2.259, 5.94, 17.369], [0.751, 4.695, 18.05], [-5.849, 6.596, 17.701], [-6.904, 11.229, 19.963], [-3.632, 10.779, 19.929], [-10.126, 11.797, 20.015], [-0.922, 5.92, 19.755], [2.703, 4.101, 19.997], [-4.127, 6.34, 19.822], [-8.865, 9.305, 20.019], [-5.522, 8.766, 19.967], [-8.173, 13.766, 20.024], [-2.72, 3.672, 19.549], [0.343, 2.438, 20.258], [-2.129, 8.257, 19.813]]}}, {"contact_face": "(110)", "contact_strains_percent": [6.7, 0.6], "area_angstrom2": 96.5, "formula": "As53Ga48Hf36Rh36", "electron_barrier_eV": 0.46, "hole_barrier_eV": 0.76, "interface_energy_J_per_m2": 0.48, "rough_electron_barriers_at_the_semiconductors_upper_and_lower_faces_from_the_field_in_its_middle_eV": [0.35, 0.58], "k_mesh": [4, 2, 1], "largest_force_eV_per_angstrom": 0.119, "relaxation_settled": true, "thickest_mixed_layer_angstrom": 0.0, "contact_atoms": 72, "contact_atoms_over_3.6_angstrom_from_the_semiconductors": 48, "structure_from_the_learned_potential": {"lattice_angstrom": [[8.019, 0.0, 0.0], [0.0, 12.029, 0.0], [1.982, 3.997, 37.279]], "species": ["Hf", "Hf", "Rh", "Rh", "Rh", "Hf", "Rh", "Hf", "Hf", "Hf", "Rh", "Rh", "Rh", "Rh", "Rh", "Rh", "Rh", "Rh", "Hf", "Hf", "Hf", "Hf", "Hf", "Hf", "As", "As", "As", "As", "As", "Ga", "Ga", "Ga", "Ga", "Ga", "Ga", "As", "As", "As", "As", "As", "As", "Ga", "Ga", "Ga", "Ga", "Ga", "Ga", "As", "As", "As", "As", "As", "As", "Ga", "Ga", "Ga", "Ga", "Ga", "Ga", "As", "As", "As", "As", "As", "As", "Ga", "Ga", "Ga", "Ga", "Ga", "Ga", "As", "As", "As", "As", "As", "As", "Ga", "Ga", "Ga", "Ga", "Ga", "Ga", "As", "As", "As", "As", "As", "As", "Ga", "Ga", "Ga", "Ga", "Ga", "Ga", "As", "As", "As", "As", "As", "As", "Ga", "Ga", "Ga", "Ga", "Ga", "Ga", "As", "As", "As", "As", "As", "As", "Ga", "Ga", "Ga", "Ga", "Ga", "Ga", "As", "As", "As", "As", "As", "As", "Hf", "Hf", "Hf", "Hf", "Hf", "Hf", "Rh", "Rh", "Rh", "Rh", "Rh", "Rh", "Hf", "Hf", "Hf", "Rh", "Rh", "Rh", "Rh", "Rh", "Hf", "Hf", "Rh", "Hf", "Rh", "Rh", "Rh", "Rh", "Rh", "Rh", "Hf", "Hf", "Hf", "Hf", "Hf", "Hf", "Rh", "Rh", "Rh", "Rh", "Rh", "Rh", "Hf", "Hf", "Hf", "Hf", "Hf", "Hf"], "cartesian_positions_angstrom": [[6.756, 4.038, -15.333], [1.272, 7.984, -15.332], [1.325, 11.007, -15.256], [6.688, 1.028, -15.252], [1.36, 5.074, -15.272], [4.018, 12.039, -15.214], [6.653, 6.948, -15.27], [4.011, 5.998, -15.187], [1.441, 2.032, -15.135], [6.567, 9.988, -15.149], [4.039, 3.121, -15.174], [4.004, 8.818, -15.156], [5.506, 4.954, -13.241], [2.511, 7.042, -13.237], [2.61, 0.67, -13.192], [5.412, 11.344, -13.192], [0.197, 3.357, -13.239], [7.826, 8.67, -13.251], [0.003, 12.018, -13.02], [2.509, 9.917, -13.015], [5.531, 2.097, -12.992], [2.783, 4.096, -12.826], [5.247, 7.906, -12.824], [0.004, 6.013, -12.809], [4.003, 6.003, -11.363], [0.268, 10.036, -11.264], [7.766, 1.97, -11.261], [4.441, 9.997, -11.248], [3.585, 2.01, -11.243], [1.55, 5.997, -10.296], [6.473, 6.017, -10.3], [2.264, 9.963, -9.819], [5.765, 2.052, -9.814], [6.308, 10.006, -9.692], [1.72, 2.015, -9.684], [5.933, 4.144, -8.602], [2.088, 7.875, -8.599], [1.862, 4.133, -8.542], [6.159, 7.887, -8.547], [6.028, 0.036, -8.432], [1.997, 11.98, -8.433], [4.09, 7.945, -7.159], [3.933, 4.079, -7.158], [7.92, 4.032, -7.1], [0.1, 7.994, -7.103], [4.012, 12.026, -7.025], [0.002, 12.026, -7.002], [4.008, 2.05, -5.702], [4.01, 6.012, -5.666], [4.014, 9.973, -5.701], [8.015, 2.031, -5.664], [8.019, 6.013, -5.662], [8.026, 9.991, -5.663], [6.015, 10.024, -4.253], [6.015, 2.005, -4.253], [6.015, 6.015, -4.253], [2.005, 10.024, -4.253], [2.005, 2.005, -4.253], [2.005, 6.015, -4.253], [6.015, 0.0, -2.835], [6.015, 4.01, -2.835], [6.015, 8.019, -2.835], [2.005, 12.029, -2.835], [2.005, 4.01, -2.835], [2.005, 8.019, -2.835], [0.0, 8.019, -1.418], [0.0, 0.0, -1.418], [0.0, 4.01, -1.418], [4.01, 8.019, -1.418], [4.01, 0.0, -1.418], [4.01, 4.01, -1.418], [0.0, 10.024, 0.0], [0.0, 2.005, 0.0], [0.0, 6.015, 0.0], [4.01, 10.024, 0.0], [4.01, 2.005, 0.0], [4.01, 6.015, 0.0], [2.005, 6.015, 1.418], [2.005, 10.024, 1.418], [2.005, 2.005, 1.418], [6.015, 6.015, 1.418], [6.015, 10.024, 1.418], [6.015, 2.005, 1.418], [2.005, 8.019, 2.835], [2.005, 12.029, 2.835], [2.005, 4.01, 2.835], [6.015, 8.019, 2.835], [6.015, 12.029, 2.835], [6.015, 4.01, 2.835], [4.01, 4.01, 4.253], [4.01, 8.019, 4.253], [4.01, 0.0, 4.253], [8.019, 4.01, 4.253], [8.019, 8.019, 4.253], [8.019, 0.0, 4.253], [4.027, 6.019, 5.684], [3.996, 10.021, 5.684], [3.994, 2.004, 5.674], [8.034, 6.015, 5.675], [8.023, 10.027, 5.684], [8.002, 2.0, 5.684], [6.008, 10.028, 7.076], [2.018, 6.008, 7.087], [1.992, 2.017, 7.086], [6.042, 6.014, 7.091], [5.987, 2.013, 7.09], [1.999, 10.029, 7.116], [5.814, 12.014, 8.514], [6.208, 8.042, 8.515], [1.846, 0.024, 8.545], [2.158, 8.001, 8.543], [2.004, 4.011, 8.521], [6.014, 4.012, 8.519], [7.794, 0.072, 9.903], [4.226, 7.952, 9.907], [3.803, 12.02, 9.998], [0.201, 8.031, 9.997], [3.997, 4.007, 9.986], [0.009, 4.015, 9.984], [6.922, 2.027, 11.268], [5.118, 5.996, 11.267], [3.021, 2.075, 11.345], [0.99, 5.945, 11.344], [7.907, 10.141, 11.432], [4.132, 9.915, 11.432], [6.016, 4.007, 13.024], [0.548, 8.031, 13.057], [3.455, 12.018, 13.061], [0.839, 2.035, 13.062], [3.174, 5.989, 13.055], [6.019, 10.034, 13.334], [3.103, 8.726, 13.383], [0.897, 11.33, 13.392], [5.981, 7.194, 13.431], [6.044, 0.837, 13.438], [3.527, 3.273, 13.479], [0.489, 4.747, 13.48], [2.002, 10.027, 15.347], [7.293, 6.004, 15.374], [4.725, 2.018, 15.381], [4.586, 5.187, 15.408], [7.43, 2.853, 15.416], [4.6, 11.219, 15.452], [7.418, 8.841, 15.447], [1.922, 6.968, 15.44], [7.435, 0.037, 15.442], [4.585, 7.993, 15.427], [2.071, 1.062, 15.45], [2.006, 4.01, 15.511], [3.389, 2.88, 17.672], [3.37, 9.2, 17.612], [0.612, 5.129, 17.645], [6.016, 1.039, 17.661], [0.635, 10.837, 17.612], [5.989, 7.0, 17.652], [0.659, 2.018, 17.666], [0.705, 7.993, 17.673], [5.999, 4.012, 17.54], [3.293, 0.026, 17.684], [6.006, 10.023, 17.523], [3.332, 6.006, 17.658], [1.921, 1.199, 19.89], [2.062, 6.792, 19.892], [7.322, 3.152, 19.765], [4.729, 10.949, 19.799], [7.271, 9.079, 19.791], [4.685, 4.903, 19.78], [7.362, -0.034, 19.82], [7.297, 6.018, 19.856], [4.726, 1.99, 19.888], [1.991, 10.014, 19.824], [4.636, 8.03, 19.824], [1.996, 4.002, 19.872]]}, "structure_relaxed_in_r2scan": {"lattice_angstrom": [[8.019, 0.0, 0.0], [0.0, 12.029, 0.0], [1.984, 3.984, 37.259]], "species": ["Hf", "Hf", "Rh", "Rh", "Rh", "Hf", "Rh", "Hf", "Hf", "Hf", "Rh", "Rh", "Rh", "Rh", "Rh", "Rh", "Rh", "Rh", "Hf", "Hf", "Hf", "Hf", "Hf", "Hf", "As", "As", "As", "As", "As", "Ga", "Ga", "Ga", "Ga", "Ga", "Ga", "As", "As", "As", "As", "As", "As", "Ga", "Ga", "Ga", "Ga", "Ga", "Ga", "As", "As", "As", "As", "As", "As", "Ga", "Ga", "Ga", "Ga", "Ga", "Ga", "As", "As", "As", "As", "As", "As", "Ga", "Ga", "Ga", "Ga", "Ga", "Ga", "As", "As", "As", "As", "As", "As", "Ga", "Ga", "Ga", "Ga", "Ga", "Ga", "As", "As", "As", "As", "As", "As", "Ga", "Ga", "Ga", "Ga", "Ga", "Ga", "As", "As", "As", "As", "As", "As", "Ga", "Ga", "Ga", "Ga", "Ga", "Ga", "As", "As", "As", "As", "As", "As", "Ga", "Ga", "Ga", "Ga", "Ga", "Ga", "As", "As", "As", "As", "As", "As", "Hf", "Hf", "Hf", "Hf", "Hf", "Hf", "Rh", "Rh", "Rh", "Rh", "Rh", "Rh", "Hf", "Hf", "Hf", "Rh", "Rh", "Rh", "Rh", "Rh", "Hf", "Hf", "Rh", "Hf", "Rh", "Rh", "Rh", "Rh", "Rh", "Rh", "Hf", "Hf", "Hf", "Hf", "Hf", "Hf", "Rh", "Rh", "Rh", "Rh", "Rh", "Rh", "Hf", "Hf", "Hf", "Hf", "Hf", "Hf"], "cartesian_positions_angstrom": [[6.769, 4.046, -15.348], [1.255, 7.968, -15.358], [1.349, 11.066, -15.216], [6.638, 1.083, -15.205], [1.356, 5.058, -15.335], [4.015, 12.096, -15.174], [6.678, 6.916, -15.33], [4.011, 5.97, -15.362], [1.428, 2.021, -15.095], [6.532, 10.01, -15.101], [4.02, 3.089, -15.28], [4.049, 8.712, -15.257], [5.33, 5.012, -13.353], [2.64, 6.903, -13.344], [2.576, 0.626, -13.143], [5.422, 11.44, -13.147], [0.194, 3.409, -13.239], [7.824, 8.602, -13.267], [-0.01, 12.017, -12.974], [2.535, 9.861, -13.089], [5.518, 2.192, -12.987], [2.76, 4.114, -12.851], [5.251, 7.868, -12.868], [0.012, 6.013, -12.775], [4.015, 6.0, -11.317], [0.265, 9.969, -11.275], [7.77, 2.027, -11.245], [4.446, 9.984, -11.279], [3.568, 2.019, -11.243], [1.533, 5.921, -10.298], [6.492, 6.116, -10.303], [2.278, 9.942, -9.85], [5.749, 2.076, -9.817], [6.307, 9.999, -9.704], [1.716, 2.017, -9.666], [5.932, 4.183, -8.604], [2.093, 7.849, -8.609], [1.869, 4.125, -8.497], [6.153, 7.905, -8.503], [6.02, 0.044, -8.447], [1.998, 11.959, -8.444], [4.077, 7.952, -7.151], [3.946, 4.075, -7.147], [7.905, 4.028, -7.097], [0.116, 8.002, -7.103], [4.009, 12.023, -7.03], [-0.001, 12.022, -7.018], [4.009, 2.047, -5.695], [4.01, 6.015, -5.655], [4.011, 9.975, -5.693], [8.013, 2.027, -5.662], [8.02, 6.016, -5.655], [8.026, 9.995, -5.66], [6.015, 10.024, -4.253], [6.015, 2.005, -4.253], [6.015, 6.015, -4.253], [2.005, 10.024, -4.253], [2.005, 2.005, -4.253], [2.005, 6.015, -4.253], [6.015, 0.0, -2.835], [6.015, 4.01, -2.835], [6.015, 8.019, -2.835], [2.005, 12.029, -2.835], [2.005, 4.01, -2.835], [2.005, 8.019, -2.835], [0.0, 8.019, -1.418], [0.0, 0.0, -1.418], [0.0, 4.01, -1.418], [4.01, 8.019, -1.418], [4.01, 0.0, -1.418], [4.01, 4.01, -1.418], [0.0, 10.024, 0.0], [0.0, 2.005, 0.0], [0.0, 6.015, 0.0], [4.01, 10.024, 0.0], [4.01, 2.005, 0.0], [4.01, 6.015, 0.0], [2.005, 6.015, 1.418], [2.005, 10.024, 1.418], [2.005, 2.005, 1.418], [6.015, 6.015, 1.418], [6.015, 10.024, 1.418], [6.015, 2.005, 1.418], [2.005, 8.019, 2.835], [2.005, 12.029, 2.835], [2.005, 4.01, 2.835], [6.015, 8.019, 2.835], [6.015, 12.029, 2.835], [6.015, 4.01, 2.835], [4.01, 4.01, 4.253], [4.01, 8.019, 4.253], [4.01, 0.0, 4.253], [8.019, 4.01, 4.253], [8.019, 8.019, 4.253], [8.019, 0.0, 4.253], [4.022, 6.019, 5.684], [3.999, 10.02, 5.676], [3.993, 2.005, 5.674], [8.036, 6.014, 5.675], [8.03, 10.027, 5.676], [8.007, 2.001, 5.684], [6.014, 10.023, 7.071], [2.014, 6.004, 7.106], [1.995, 2.013, 7.104], [6.038, 6.008, 7.096], [5.991, 2.009, 7.095], [2.005, 10.022, 7.119], [5.809, 12.008, 8.501], [6.22, 8.039, 8.504], [1.859, 0.01, 8.54], [2.15, 8.006, 8.543], [2.005, 4.008, 8.541], [6.013, 4.008, 8.526], [7.797, 0.063, 9.896], [4.231, 7.953, 9.899], [3.814, 12.016, 10.024], [0.194, 8.03, 10.027], [4.009, 3.977, 10.042], [-0.002, 4.034, 10.038], [6.867, 1.975, 11.28], [5.156, 6.036, 11.281], [2.943, 2.059, 11.344], [1.058, 5.95, 11.346], [7.92, 10.169, 11.439], [4.119, 9.886, 11.434], [6.016, 4.006, 13.001], [0.572, 8.053, 13.05], [3.437, 11.995, 13.055], [0.809, 2.018, 13.065], [3.194, 5.991, 13.063], [6.016, 10.03, 13.32], [3.123, 8.683, 13.389], [0.882, 11.373, 13.403], [6.046, 7.236, 13.425], [5.981, 0.786, 13.437], [3.543, 3.289, 13.417], [0.468, 4.714, 13.42], [2.009, 10.03, 15.32], [7.342, 5.993, 15.357], [4.682, 2.017, 15.369], [4.701, 5.016, 15.431], [7.33, 2.994, 15.444], [4.624, 11.255, 15.479], [7.396, 8.799, 15.464], [1.977, 6.961, 15.451], [7.401, 0.06, 15.461], [4.62, 7.958, 15.439], [2.027, 1.066, 15.481], [2.007, 3.996, 15.415], [3.317, 2.999, 17.672], [3.394, 9.316, 17.556], [0.718, 4.998, 17.631], [5.993, 1.145, 17.676], [0.607, 10.712, 17.56], [6.007, 6.883, 17.642], [0.65, 2.056, 17.644], [0.766, 7.958, 17.632], [5.999, 4.002, 17.593], [3.244, 0.062, 17.685], [6.008, 10.014, 17.488], [3.344, 5.954, 17.616], [1.902, 1.34, 19.903], [2.087, 6.686, 19.881], [7.29, 3.158, 19.808], [4.703, 10.994, 19.72], [7.316, 8.977, 19.71], [4.707, 4.954, 19.816], [7.446, -0.032, 19.722], [7.329, 6.02, 19.837], [4.729, 1.98, 19.944], [1.997, 9.998, 19.759], [4.568, 7.999, 19.708], [1.993, 4.003, 19.931]]}}, {"contact_face": "(111)", "contact_strains_percent": [4.6, 0.6], "area_angstrom2": 96.5, "formula": "As42Ga43Hf32Rh35", "electron_barrier_eV": 0.28, "hole_barrier_eV": 0.94, "interface_energy_J_per_m2": 0.77, "rough_electron_barriers_at_the_semiconductors_upper_and_lower_faces_from_the_field_in_its_middle_eV": [0.35, 0.21], "depth_of_the_deepest_atom_whose_bonding_differs_from_the_bulks_angstrom": 5.6, "k_mesh": [4, 2, 1], "largest_force_eV_per_angstrom": 0.084, "relaxation_settled": true, "thickest_mixed_layer_angstrom": 2.1, "contact_atoms": 67, "contact_atoms_over_3.6_angstrom_from_the_semiconductors": 38, "structure_from_the_learned_potential": {"lattice_angstrom": [[-8.019, 0.0, 0.0], [-4.01, -12.029, 0.0], [-2.9, -4.435, 31.948]], "species": ["Hf", "Hf", "Hf", "Hf", "Hf", "Rh", "Rh", "Rh", "Rh", "Rh", "Hf", "Hf", "Hf", "Hf", "Hf", "Rh", "Rh", "Rh", "Rh", "Rh", "Ga", "Ga", "Ga", "As", "As", "As", "As", "As", "As", "Hf", "Ga", "Ga", "Ga", "Ga", "Ga", "Ga", "As", "As", "As", "As", "As", "As", "Ga", "Ga", "Ga", "Ga", "Ga", "Ga", "As", "As", "As", "As", "As", "As", "Ga", "Ga", "Ga", "Ga", "Ga", "Ga", "As", "As", "As", "As", "As", "As", "Ga", "Ga", "Ga", "Ga", "Ga", "Ga", "As", "As", "As", "As", "As", "As", "Ga", "Ga", "Ga", "Ga", "Ga", "Ga", "As", "As", "As", "As", "As", "As", "Ga", "Ga", "Ga", "Ga", "Ga", "Ga", "As", "As", "As", "As", "As", "As", "Hf", "Ga", "Ga", "Ga", "Ga", "Rh", "Rh", "Rh", "Rh", "Rh", "Hf", "Hf", "Hf", "Hf", "Hf", "Rh", "Rh", "Rh", "Rh", "Rh", "Hf", "Hf", "Hf", "Hf", "Hf", "Rh", "Rh", "Rh", "Rh", "Rh", "Hf", "Hf", "Hf", "Hf", "Hf", "Rh", "Rh", "Rh", "Rh", "Rh", "Hf", "Hf", "Hf", "Hf", "Hf", "Rh", "Rh", "Rh", "Rh", "Rh"], "cartesian_positions_angstrom": [[-10.245, -7.972, -13.327], [-2.302, -3.184, -13.217], [-6.35, -0.739, -13.116], [-6.225, -5.584, -13.031], [-6.357, -10.4, -13.048], [-3.442, -5.583, -12.516], [-3.618, -10.413, -12.339], [-7.65, -8.014, -12.267], [-7.669, -3.036, -12.286], [-3.664, -0.887, -12.163], [-4.928, -8.11, -11.286], [-1.089, -0.647, -11.125], [-5.108, -3.233, -11.095], [-8.882, -5.622, -11.129], [-9.089, -10.272, -11.056], [-10.382, -7.772, -10.773], [-2.258, -3.207, -10.684], [-6.419, -0.854, -10.518], [-6.335, -6.016, -10.406], [-6.513, -10.132, -10.434], [-3.67, -5.675, -10.054], [-7.909, -2.811, -9.73], [-3.622, -1.471, -9.539], [-6.223, -8.124, -8.84], [-6.005, -11.74, -8.652], [-1.842, -4.533, -8.58], [-10.088, -11.357, -8.602], [-5.784, -4.512, -8.588], [-10.137, -8.416, -8.525], [-5.9, -1.98, -7.943], [-4.202, -8.099, -7.232], [-8.079, -8.035, -7.2], [-7.983, -11.854, -7.18], [-4.071, -11.824, -7.136], [-7.917, -4.072, -7.138], [-3.785, -4.199, -7.094], [-8.007, -6.053, -5.695], [-7.959, -1.945, -5.799], [-4.011, -6.137, -5.67], [-4.032, -2.01, -5.793], [-8.014, -9.966, -5.65], [-4.047, -9.961, -5.624], [-6.015, -10.024, -4.253], [-6.015, -6.015, -4.253], [-10.024, -10.024, -4.253], [-10.024, -6.015, -4.253], [-2.005, -2.005, -4.253], [-6.015, -2.005, -4.253], [-6.015, -8.019, -2.835], [-6.015, -4.01, -2.835], [-10.024, -8.019, -2.835], [-2.005, -4.01, -2.835], [-2.005, 0.0, -2.835], [-6.015, 0.0, -2.835], [-4.01, -12.029, -1.418], [-4.01, -8.019, -1.418], [-8.019, -12.029, -1.418], [-8.019, -8.019, -1.418], [-8.019, -4.01, -1.418], [-4.01, -4.01, -1.418], [-4.01, -10.024, 0.0], [-4.01, -6.015, 0.0], [-8.019, -10.024, 0.0], [-8.019, -6.015, 0.0], [-8.019, -2.005, 0.0], [-4.01, -2.005, 0.0], [-6.015, -2.005, 1.418], [-10.024, -10.024, 1.418], [-2.005, -2.005, 1.418], [-6.015, -10.024, 1.418], [-6.015, -6.015, 1.418], [-2.005, -6.015, 1.418], [-10.024, -12.029, 2.835], [-10.024, -8.019, 2.835], [-6.015, -12.029, 2.835], [-6.015, -8.019, 2.835], [-6.015, -4.01, 2.835], [-2.005, -4.01, 2.835], [-4.01, -4.01, 4.253], [-8.019, -12.029, 4.253], [-8.019, -4.01, 4.253], [-4.01, -12.029, 4.253], [-4.01, -8.019, 4.253], [-8.019, -8.019, 4.253], [-4.014, -2.009, 5.703], [-7.981, -10.024, 5.653], [-8.039, -2.024, 5.687], [-3.96, -10.023, 5.677], [-4.02, -5.999, 5.688], [-8.023, -6.012, 5.706], [-6.005, -10.01, 7.053], [-9.921, -10.022, 7.075], [-6.013, -5.982, 7.126], [-10.043, -6.038, 7.108], [-6.038, -1.998, 7.094], [-2.01, -2.046, 7.132], [-5.955, -8.033, 8.548], [-5.971, -12.001, 8.536], [-10.116, -11.99, 8.539], [-10.1, -8.071, 8.564], [-2.072, -4.109, 8.684], [-6.068, -3.929, 8.674], [-3.936, -10.01, 9.416], [-7.986, -7.69, 9.954], [-3.994, -0.319, 9.912], [-7.95, -2.892, 10.008], [-3.949, -5.196, 10.023], [-5.106, -2.723, 10.803], [-9.329, -10.022, 10.776], [-9.109, -5.332, 10.822], [-1.031, -0.614, 10.742], [-5.096, -7.485, 10.83], [-2.53, -7.624, 11.342], [-6.526, -0.41, 11.304], [-6.536, -5.198, 11.374], [-2.538, -2.852, 11.325], [-6.549, -10.016, 11.362], [-3.953, -10.036, 12.189], [-7.835, -7.53, 12.489], [-3.883, -0.521, 12.432], [-3.896, -5.257, 12.556], [-7.902, -2.787, 12.547], [-9.238, -10.018, 13.269], [-5.235, -2.823, 13.362], [-9.231, -5.18, 13.369], [-1.233, -0.397, 13.289], [-5.221, -7.649, 13.416], [-6.61, -0.255, 14.12], [-6.565, -10.083, 13.974], [-2.539, -7.782, 14.131], [-6.575, -5.171, 14.146], [-2.571, -2.798, 14.111], [-3.862, -5.21, 15.216], [-7.889, -2.7, 15.23], [-3.951, -0.393, 15.108], [-3.848, -10.041, 15.15], [-7.946, -7.553, 15.171], [-5.221, -2.999, 16.142], [-1.372, -0.347, 15.934], [-9.195, -9.973, 16.116], [-5.337, -7.345, 16.09], [-9.202, -4.901, 16.102], [-2.533, -7.615, 16.982], [-6.607, -5.175, 17.04], [-2.598, -2.747, 16.986], [-6.469, -0.374, 17.004], [-6.528, -9.949, 16.834], [-3.92, -5.167, 18.033], [-7.812, -2.832, 18.125], [-3.854, -0.286, 17.931], [-3.637, -10.005, 17.997], [-7.937, -7.673, 18.052]]}, "structure_relaxed_in_r2scan": {"lattice_angstrom": [[-8.019, 0.0, 0.0], [-4.01, -12.029, 0.0], [-2.767, -4.366, 31.934]], "species": ["Hf", "Hf", "Hf", "Hf", "Hf", "Rh", "Rh", "Rh", "Rh", "Rh", "Hf", "Hf", "Hf", "Hf", "Hf", "Rh", "Rh", "Rh", "Rh", "Rh", "Ga", "Ga", "Ga", "As", "As", "As", "As", "As", "As", "Hf", "Ga", "Ga", "Ga", "Ga", "Ga", "Ga", "As", "As", "As", "As", "As", "As", "Ga", "Ga", "Ga", "Ga", "Ga", "Ga", "As", "As", "As", "As", "As", "As", "Ga", "Ga", "Ga", "Ga", "Ga", "Ga", "As", "As", "As", "As", "As", "As", "Ga", "Ga", "Ga", "Ga", "Ga", "Ga", "As", "As", "As", "As", "As", "As", "Ga", "Ga", "Ga", "Ga", "Ga", "Ga", "As", "As", "As", "As", "As", "As", "Ga", "Ga", "Ga", "Ga", "Ga", "Ga", "As", "As", "As", "As", "As", "As", "Hf", "Ga", "Ga", "Ga", "Ga", "Rh", "Rh", "Rh", "Rh", "Rh", "Hf", "Hf", "Hf", "Hf", "Hf", "Rh", "Rh", "Rh", "Rh", "Rh", "Hf", "Hf", "Hf", "Hf", "Hf", "Rh", "Rh", "Rh", "Rh", "Rh", "Hf", "Hf", "Hf", "Hf", "Hf", "Rh", "Rh", "Rh", "Rh", "Rh", "Hf", "Hf", "Hf", "Hf", "Hf", "Rh", "Rh", "Rh", "Rh", "Rh"], "cartesian_positions_angstrom": [[-10.258, -7.997, -13.365], [-2.331, -3.202, -13.223], [-6.354, -0.776, -13.076], [-6.179, -5.611, -13.022], [-6.336, -10.443, -12.98], [-3.432, -5.633, -12.581], [-3.592, -10.413, -12.325], [-7.65, -8.082, -12.227], [-7.651, -3.068, -12.267], [-3.654, -0.895, -12.105], [-4.945, -8.138, -11.27], [-1.079, -0.665, -11.106], [-5.109, -3.245, -11.081], [-8.878, -5.683, -11.203], [-9.106, -10.276, -11.036], [-10.441, -7.757, -10.789], [-2.214, -3.307, -10.687], [-6.474, -0.883, -10.466], [-6.413, -6.071, -10.393], [-6.565, -10.15, -10.393], [-3.673, -5.656, -10.112], [-7.959, -2.854, -9.7], [-3.496, -1.585, -9.474], [-6.234, -8.138, -8.793], [-5.951, -11.759, -8.623], [-1.799, -4.654, -8.55], [-10.035, -11.333, -8.541], [-5.657, -4.572, -8.623], [-10.137, -8.466, -8.535], [-5.851, -2.033, -8.024], [-4.212, -8.082, -7.254], [-8.089, -8.016, -7.186], [-7.951, -11.873, -7.188], [-4.029, -11.824, -7.095], [-7.852, -3.986, -7.194], [-3.722, -4.183, -7.088], [-7.995, -5.997, -5.713], [-7.974, -1.93, -5.748], [-4.007, -6.124, -5.66], [-4.051, -2.005, -5.761], [-8.009, -9.973, -5.652], [-4.043, -9.933, -5.612], [-6.015, -10.024, -4.253], [-6.015, -6.015, -4.253], [-10.024, -10.024, -4.253], [-10.024, -6.015, -4.253], [-2.005, -2.005, -4.253], [-6.015, -2.005, -4.253], [-6.015, -8.019, -2.835], [-6.015, -4.01, -2.835], [-10.024, -8.019, -2.835], [-2.005, -4.01, -2.835], [-2.005, 0.0, -2.835], [-6.015, 0.0, -2.835], [-4.01, -12.029, -1.418], [-4.01, -8.019, -1.418], [-8.019, -12.029, -1.418], [-8.019, -8.019, -1.418], [-8.019, -4.01, -1.418], [-4.01, -4.01, -1.418], [-4.01, -10.024, 0.0], [-4.01, -6.015, 0.0], [-8.019, -10.024, 0.0], [-8.019, -6.015, 0.0], [-8.019, -2.005, 0.0], [-4.01, -2.005, 0.0], [-6.015, -2.005, 1.418], [-10.024, -10.024, 1.418], [-2.005, -2.005, 1.418], [-6.015, -10.024, 1.418], [-6.015, -6.015, 1.418], [-2.005, -6.015, 1.418], [-10.024, -12.029, 2.835], [-10.024, -8.019, 2.835], [-6.015, -12.029, 2.835], [-6.015, -8.019, 2.835], [-6.015, -4.01, 2.835], [-2.005, -4.01, 2.835], [-4.01, -4.01, 4.253], [-8.019, -12.029, 4.253], [-8.019, -4.01, 4.253], [-4.01, -12.029, 4.253], [-4.01, -8.019, 4.253], [-8.019, -8.019, 4.253], [-4.028, -2.005, 5.69], [-7.985, -10.023, 5.646], [-8.071, -2.022, 5.674], [-3.984, -10.022, 5.657], [-4.059, -6.0, 5.677], [-8.025, -6.016, 5.7], [-6.012, -10.009, 7.074], [-9.953, -10.017, 7.046], [-6.036, -5.986, 7.183], [-10.067, -6.06, 7.072], [-6.062, -1.973, 7.07], [-2.038, -2.046, 7.162], [-5.961, -8.06, 8.601], [-5.98, -11.985, 8.552], [-10.149, -11.991, 8.504], [-10.134, -8.057, 8.519], [-2.104, -4.145, 8.652], [-6.072, -3.889, 8.653], [-3.847, -10.003, 9.5], [-8.055, -7.716, 9.928], [-4.035, -0.301, 9.882], [-8.007, -3.035, 9.961], [-3.97, -5.176, 10.018], [-5.037, -2.672, 10.809], [-9.39, -10.04, 10.807], [-9.07, -5.398, 10.87], [-0.959, -0.779, 10.688], [-5.045, -7.379, 10.854], [-2.54, -7.624, 11.402], [-6.532, -0.456, 11.32], [-6.522, -5.227, 11.491], [-2.52, -2.861, 11.397], [-6.591, -9.994, 11.332], [-4.026, -10.05, 12.202], [-7.824, -7.638, 12.486], [-3.895, -0.444, 12.419], [-3.853, -5.199, 12.565], [-7.88, -2.855, 12.521], [-9.265, -10.04, 13.307], [-5.217, -2.802, 13.373], [-9.204, -5.221, 13.419], [-1.218, -0.389, 13.212], [-5.206, -7.67, 13.466], [-6.647, -0.314, 14.158], [-6.575, -10.106, 13.995], [-2.524, -7.834, 14.188], [-6.557, -5.067, 14.203], [-2.545, -2.829, 14.15], [-3.794, -5.184, 15.246], [-7.843, -2.643, 15.241], [-3.903, -0.396, 15.091], [-3.816, -10.08, 15.194], [-7.907, -7.548, 15.191], [-5.044, -2.871, 16.164], [-1.387, -0.332, 15.84], [-9.019, -10.079, 16.069], [-5.357, -7.208, 16.093], [-9.094, -4.872, 16.138], [-2.477, -7.638, 16.985], [-6.508, -5.086, 17.07], [-2.459, -2.725, 17.005], [-6.36, -0.376, 17.046], [-6.422, -9.878, 16.784], [-3.766, -5.123, 18.018], [-7.61, -2.768, 18.105], [-3.752, -0.312, 17.881], [-3.412, -10.063, 17.963], [-7.882, -7.55, 17.98]]}}, {"contact_face": "(100)", "contact_strains_percent": [-2.6, -2.6], "area_angstrom2": 80.4, "formula": "As46Ga40Hf39Rh34", "electron_barrier_eV": 0.67, "hole_barrier_eV": 0.55, "interface_energy_J_per_m2": 0.71, "k_mesh": [4, 4, 1], "largest_force_eV_per_angstrom": 0.072, "relaxation_settled": true, "thickest_mixed_layer_angstrom": 1.1, "contact_atoms": 73, "contact_atoms_over_3.6_angstrom_from_the_semiconductors": 50, "structure_from_the_learned_potential": {"lattice_angstrom": [[4.01, 8.019, 0.0], [-8.019, 4.01, 0.0], [0.794, 1.517, 40.218]], "species": ["Rh", "Rh", "Rh", "Rh", "Rh", "Rh", "Rh", "Rh", "Hf", "Hf", "Hf", "Hf", "Hf", "Hf", "Hf", "As", "As", "As", "As", "As", "Rh", "Ga", "Ga", "Ga", "Ga", "Ga", "As", "As", "As", "As", "As", "Ga", "Ga", "Ga", "Ga", "Ga", "As", "As", "As", "As", "As", "Ga", "Ga", "Ga", "Ga", "Ga", "As", "As", "As", "As", "As", "Ga", "Ga", "Ga", "Ga", "Ga", "As", "As", "As", "As", "As", "Ga", "Ga", "Ga", "Ga", "Ga", "As", "As", "As", "As", "As", "Ga", "Ga", "Ga", "Ga", "Ga", "As", "As", "As", "As", "As", "Ga", "Ga", "Ga", "Ga", "Ga", "As", "As", "As", "As", "As", "Ga", "Ga", "Ga", "Ga", "Ga", "As", "As", "As", "As", "As", "As", "Rh", "Hf", "Hf", "Hf", "Hf", "Hf", "Hf", "Hf", "Hf", "Rh", "Rh", "Rh", "Rh", "Rh", "Rh", "Rh", "Rh", "Hf", "Hf", "Hf", "Hf", "Hf", "Hf", "Hf", "Hf", "Rh", "Rh", "Rh", "Rh", "Rh", "Rh", "Rh", "Rh", "Hf", "Hf", "Hf", "Hf", "Hf", "Hf", "Hf", "Hf", "Rh", "Rh", "Rh", "Rh", "Rh", "Rh", "Rh", "Rh", "Hf", "Hf", "Hf", "Hf", "Hf", "Hf", "Hf", "Hf"], "cartesian_positions_angstrom": [[2.034, 6.392, -14.917], [-6.684, 3.744, -14.9], [-4.912, 7.359, -14.892], [-3.771, 4.457, -14.819], [-1.509, 8.295, -14.818], [-2.654, 1.356, -14.82], [0.192, 2.512, -14.79], [-0.822, 5.328, -14.561], [-1.37, 10.328, -13.084], [0.35, 7.564, -13.016], [3.456, 7.653, -13.11], [-6.051, 5.678, -12.959], [-3.019, 6.916, -12.909], [1.684, 4.673, -12.868], [-1.722, 2.992, -12.838], [-3.906, 4.397, -12.286], [-0.796, 5.406, -11.916], [-3.515, 9.617, -11.678], [-0.142, 1.477, -11.223], [0.212, 9.362, -11.12], [-4.829, 7.647, -11.014], [1.981, 6.233, -10.435], [-2.614, 6.212, -10.086], [-6.119, 5.959, -9.842], [-1.856, 9.961, -9.827], [-1.98, 2.003, -9.638], [1.987, 4.18, -8.657], [-2.08, 4.172, -8.582], [2.051, 7.885, -8.496], [-5.974, 3.975, -8.476], [-1.997, 7.974, -8.446], [-0.028, 4.062, -7.182], [-4.065, 8.045, -7.117], [0.026, 7.97, -7.069], [-3.982, 4.01, -7.043], [-3.987, 11.98, -7.062], [-3.996, 1.982, -5.676], [-4.023, 6.036, -5.681], [-4.008, 10.002, -5.65], [-0.003, 2.026, -5.735], [0.004, 5.989, -5.661], [2.005, 6.015, -4.253], [-2.005, 2.005, -4.253], [-2.005, 6.015, -4.253], [-2.005, 10.024, -4.253], [-6.015, 6.015, -4.253], [2.005, 8.019, -2.835], [-2.005, 4.01, -2.835], [-2.005, 8.019, -2.835], [-6.015, 4.01, -2.835], [2.005, 4.01, -2.835], [-4.01, 8.019, -1.418], [4.01, 8.019, -1.418], [0.0, 4.01, -1.418], [0.0, 8.019, -1.418], [-4.01, 4.01, -1.418], [-4.01, 10.024, 0.0], [0.0, 2.005, 0.0], [0.0, 6.015, 0.0], [-4.01, 2.005, 0.0], [-4.01, 6.015, 0.0], [-2.005, 6.015, 1.418], [-2.005, 10.024, 1.418], [-6.015, 6.015, 1.418], [2.005, 6.015, 1.418], [-2.005, 2.005, 1.418], [-2.005, 8.019, 2.835], [-6.015, 4.01, 2.835], [2.005, 4.01, 2.835], [2.005, 8.019, 2.835], [-2.005, 4.01, 2.835], [0.0, 4.01, 4.253], [0.0, 8.019, 4.253], [-4.01, 4.01, 4.253], [-4.01, 8.019, 4.253], [0.0, 0.0, 4.253], [0.011, 6.01, 5.689], [-4.042, 2.014, 5.668], [-3.977, 6.003, 5.66], [-4.032, 10.028, 5.673], [0.004, 2.006, 5.685], [-5.963, 5.999, 7.069], [-2.046, 2.031, 7.072], [-2.047, 10.054, 7.093], [-1.987, 5.984, 7.109], [2.008, 6.024, 7.125], [-2.016, 8.022, 8.491], [-5.959, 7.991, 8.518], [1.998, 8.059, 8.515], [-6.078, 4.025, 8.541], [-1.96, 3.992, 8.564], [0.099, 3.296, 9.786], [-0.049, 0.828, 9.796], [-0.03, 8.161, 9.863], [-4.035, 3.979, 9.879], [-3.964, 7.9, 9.937], [-0.24, 10.091, 11.403], [-3.837, 5.839, 11.448], [-0.178, 6.989, 11.998], [-3.921, 9.088, 12.086], [0.687, 3.804, 12.133], [3.188, 8.377, 12.108], [-6.39, 5.227, 12.357], [1.883, 5.985, 13.483], [-4.252, 3.91, 13.306], [1.027, 8.992, 13.529], [-1.287, 5.09, 13.509], [-5.002, 7.1, 13.64], [-1.962, 8.155, 13.652], [-3.168, 11.075, 13.757], [-0.175, 2.185, 14.093], [-2.409, 3.17, 15.09], [-5.965, 5.045, 15.327], [-3.013, 6.105, 15.332], [-1.105, 10.053, 15.332], [0.065, 6.865, 15.474], [1.224, 4.015, 15.539], [3.056, 7.843, 15.573], [-3.942, 8.996, 15.56], [-1.0, 4.829, 16.89], [0.103, 1.926, 17.192], [-4.944, 6.957, 17.1], [-4.055, 4.011, 17.011], [1.094, 9.075, 16.909], [2.026, 5.967, 17.119], [-2.956, 11.002, 17.148], [-1.896, 7.964, 17.024], [0.042, 6.969, 18.707], [1.02, 3.959, 18.809], [-3.937, 8.969, 18.77], [-2.901, 5.937, 18.615], [-1.958, 2.944, 18.761], [3.014, 7.982, 18.802], [-6.007, 4.966, 18.952], [-0.913, 9.965, 18.671], [-1.011, 4.976, 20.39], [0.022, 1.949, 20.503], [-4.919, 6.97, 20.446], [-3.968, 3.966, 20.452], [1.01, 8.992, 20.382], [2.059, 5.965, 20.441], [-2.94, 10.949, 20.545], [-1.969, 7.974, 20.433], [0.014, 6.953, 21.974], [0.996, 3.978, 22.058], [-3.914, 9.035, 22.2], [-2.94, 5.962, 22.207], [-1.987, 2.979, 22.136], [3.089, 7.932, 22.145], [-5.959, 4.93, 22.17], [-0.998, 9.992, 22.217], [-0.969, 4.981, 23.904], [0.043, 1.941, 23.812], [-4.96, 7.025, 23.709], [-3.95, 3.952, 23.872], [1.02, 8.923, 23.706], [1.956, 5.963, 23.807], [-2.924, 10.984, 24.124], [-1.927, 7.938, 23.914]]}, "structure_relaxed_in_r2scan": {"lattice_angstrom": [[4.01, 8.019, 0.0], [-8.019, 4.01, 0.0], [0.897, 1.611, 40.18]], "species": ["Rh", "Rh", "Rh", "Rh", "Rh", "Rh", "Rh", "Rh", "Hf", "Hf", "Hf", "Hf", "Hf", "Hf", "Hf", "As", "As", "As", "As", "As", "Rh", "Ga", "Ga", "Ga", "Ga", "Ga", "As", "As", "As", "As", "As", "Ga", "Ga", "Ga", "Ga", "Ga", "As", "As", "As", "As", "As", "Ga", "Ga", "Ga", "Ga", "Ga", "As", "As", "As", "As", "As", "Ga", "Ga", "Ga", "Ga", "Ga", "As", "As", "As", "As", "As", "Ga", "Ga", "Ga", "Ga", "Ga", "As", "As", "As", "As", "As", "Ga", "Ga", "Ga", "Ga", "Ga", "As", "As", "As", "As", "As", "Ga", "Ga", "Ga", "Ga", "Ga", "As", "As", "As", "As", "As", "Ga", "Ga", "Ga", "Ga", "Ga", "As", "As", "As", "As", "As", "As", "Rh", "Hf", "Hf", "Hf", "Hf", "Hf", "Hf", "Hf", "Hf", "Rh", "Rh", "Rh", "Rh", "Rh", "Rh", "Rh", "Rh", "Hf", "Hf", "Hf", "Hf", "Hf", "Hf", "Hf", "Hf", "Rh", "Rh", "Rh", "Rh", "Rh", "Rh", "Rh", "Rh", "Hf", "Hf", "Hf", "Hf", "Hf", "Hf", "Hf", "Hf", "Rh", "Rh", "Rh", "Rh", "Rh", "Rh", "Rh", "Rh", "Hf", "Hf", "Hf", "Hf", "Hf", "Hf", "Hf", "Hf"], "cartesian_positions_angstrom": [[2.021, 6.346, -14.936], [-6.821, 3.625, -14.882], [-4.953, 7.321, -14.883], [-3.89, 4.348, -14.767], [-1.68, 8.26, -14.778], [-2.752, 1.327, -14.782], [0.107, 2.484, -14.735], [-0.955, 5.29, -14.511], [-1.427, 10.274, -13.034], [0.265, 7.511, -12.99], [3.376, 7.596, -13.024], [-6.091, 5.574, -13.008], [-3.152, 6.874, -12.779], [1.456, 4.559, -12.917], [-1.834, 2.948, -12.815], [-3.997, 4.348, -12.2], [-0.884, 5.399, -11.859], [-3.525, 9.617, -11.574], [-0.192, 1.497, -11.231], [0.169, 9.308, -11.074], [-5.026, 7.734, -11.064], [1.991, 6.32, -10.576], [-2.703, 6.207, -10.015], [-6.169, 6.005, -9.834], [-1.864, 9.954, -9.78], [-2.023, 1.994, -9.599], [1.985, 4.2, -8.619], [-2.088, 4.172, -8.555], [2.041, 7.864, -8.492], [-5.973, 3.996, -8.483], [-2.006, 7.969, -8.401], [-0.023, 4.058, -7.18], [-4.081, 8.053, -7.096], [0.031, 7.96, -7.056], [-3.99, 4.012, -7.031], [-3.99, 11.996, -7.069], [-3.999, 1.981, -5.669], [-4.023, 6.039, -5.664], [-4.006, 10.02, -5.643], [-0.003, 2.03, -5.722], [0.003, 5.98, -5.649], [2.005, 6.015, -4.253], [-2.005, 2.005, -4.253], [-2.005, 6.015, -4.253], [-2.005, 10.024, -4.253], [-6.015, 6.015, -4.253], [2.005, 8.019, -2.835], [-2.005, 4.01, -2.835], [-2.005, 8.019, -2.835], [-6.015, 4.01, -2.835], [2.005, 4.01, -2.835], [-4.01, 8.019, -1.418], [4.01, 8.019, -1.418], [0.0, 4.01, -1.418], [0.0, 8.019, -1.418], [-4.01, 4.01, -1.418], [-4.01, 10.024, 0.0], [0.0, 2.005, 0.0], [0.0, 6.015, 0.0], [-4.01, 2.005, 0.0], [-4.01, 6.015, 0.0], [-2.005, 6.015, 1.418], [-2.005, 10.024, 1.418], [-6.015, 6.015, 1.418], [2.005, 6.015, 1.418], [-2.005, 2.005, 1.418], [-2.005, 8.019, 2.835], [-6.015, 4.01, 2.835], [2.005, 4.01, 2.835], [2.005, 8.019, 2.835], [-2.005, 4.01, 2.835], [0.0, 4.01, 4.253], [0.0, 8.019, 4.253], [-4.01, 4.01, 4.253], [-4.01, 8.019, 4.253], [0.0, 0.0, 4.253], [0.009, 6.009, 5.686], [-4.05, 2.014, 5.656], [-3.97, 6.006, 5.652], [-4.026, 10.027, 5.666], [0.008, 2.009, 5.682], [-5.954, 5.998, 7.063], [-2.052, 2.038, 7.051], [-2.042, 10.05, 7.089], [-1.99, 5.974, 7.108], [2.014, 6.019, 7.111], [-2.002, 8.018, 8.475], [-5.959, 7.999, 8.499], [2.006, 8.067, 8.483], [-6.067, 4.018, 8.535], [-1.998, 3.985, 8.562], [0.075, 3.311, 9.768], [-0.045, 0.835, 9.763], [-0.003, 8.158, 9.856], [-4.06, 3.972, 9.923], [-3.961, 7.917, 9.921], [-0.308, 10.068, 11.436], [-3.817, 5.872, 11.416], [-0.089, 7.01, 11.997], [-3.908, 9.111, 12.064], [0.703, 3.819, 12.094], [3.258, 8.411, 12.094], [-6.334, 5.287, 12.314], [1.982, 6.044, 13.474], [-4.174, 3.965, 13.301], [1.092, 9.01, 13.535], [-1.179, 5.145, 13.524], [-4.972, 7.162, 13.674], [-1.923, 8.176, 13.605], [-3.072, 11.082, 13.743], [-0.127, 2.206, 14.088], [-2.346, 3.27, 15.045], [-5.913, 5.064, 15.312], [-2.983, 6.194, 15.32], [-1.019, 10.083, 15.306], [0.056, 7.018, 15.415], [1.207, 4.031, 15.567], [3.117, 7.983, 15.607], [-3.932, 9.096, 15.521], [-0.993, 4.889, 16.851], [0.124, 1.996, 17.218], [-4.93, 7.011, 17.1], [-4.007, 4.08, 17.007], [1.121, 9.193, 16.926], [2.023, 6.045, 17.063], [-2.904, 11.075, 17.123], [-1.872, 8.069, 17.002], [0.07, 7.061, 18.666], [1.061, 4.046, 18.849], [-3.946, 9.05, 18.782], [-2.844, 6.028, 18.44], [-1.897, 2.952, 18.849], [3.044, 7.99, 18.761], [-6.032, 5.012, 19.012], [-0.956, 10.059, 18.832], [-1.03, 5.052, 20.355], [0.03, 2.013, 20.523], [-4.897, 6.992, 20.44], [-3.928, 4.073, 20.456], [1.041, 9.032, 20.38], [2.052, 6.018, 20.419], [-2.956, 11.005, 20.519], [-1.99, 7.951, 20.394], [0.04, 7.035, 21.885], [1.027, 4.047, 22.0], [-3.943, 9.033, 22.12], [-2.99, 5.964, 22.336], [-1.977, 2.992, 22.161], [3.088, 7.986, 22.189], [-5.978, 4.991, 22.168], [-0.965, 10.012, 22.073], [-0.966, 5.044, 23.888], [0.036, 2.01, 23.812], [-4.979, 7.066, 23.73], [-3.962, 3.964, 23.877], [0.997, 8.953, 23.728], [1.928, 6.016, 23.802], [-2.928, 11.007, 24.011], [-1.919, 7.95, 23.889]]}}], "notes_on_the_results": {"notes": ["in cells 1, 2 and 4 the two interfaces together are rich in the semiconductor's anions, as the search could choose among a face's endings and add atoms; a real contact with fewer to draw on could have another barrier", "at electron barriers under 0.23 eV the Fermi level is inside r²SCAN's own conduction band, whose electrons may hold the barrier up", "in 1 of its 4 cells the two crystals have mixed, so the interface isn't abrupt: the barrier there is that of the mixed layer found, and not of the contact's own crystal and face, and the interface energy includes the heat of that reaction, as far as this thin cell and short search let it go", "the search could add or remove atoms at the chemical potentials given, as if from a reservoir, and the interface energy includes what that gained; had the two crystals been their only source, with pure elements left over, the same cells would give 0.98 J/m², or less if those elements reacted in turn", "the calculated gap is 0.2 to 0.4 eV narrower than the measured one"]}, "run_times": ["structure search with the learned potential PET-MAD, 4 runs (152 to 175 atoms): 751 to 970 s each on 16 vCPUs (AMD EPYC).", "r²SCAN relaxation in our DFT code, 4 runs (152 to 175 atoms): 497 to 972 s each on 16 vCPUs (AMD EPYC).", "r²SCAN single point in our DFT code (175 atoms): 744 s on 60 vCPUs (AMD EPYC).", "r²SCAN single point in our DFT code, 2 runs (159 to 173 atoms): 181 to 399 s each on 60 vCPUs (Intel Xeon).", "r²SCAN single point in our DFT code (152 atoms): 212 s on 16 vCPUs (AMD EPYC)."]}